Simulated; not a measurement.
{"formula": "PdSe", "space_group": "P4_2/mbc", "property": "refractive index and optical absorption", "method": {"name": "r²SCAN by independent particles, moved to HSE06's gap, without excitons, local fields, phonons or spin–orbit coupling", "program": "dft", "known_error": "In our tests on 54 crystals with direct gaps over 1.2 eV, it missed the refractive index measured below the gap by 3% on average, while Abbe numbers were about a quarter too high, and absorption near the edge was often only half the measured."}, "notes": ["The onsets share the error of HSE06's gap. In our tests on nine compounds of Pd, Pt or Ir without moments, none an oxide, fluoride or chloride, HSE06 missed the measured gap by 0.3 eV on average, either way.", "Coordinates of k are in the reciprocal axes of the conventional cell."], "caution": "The crystal's structure or ground state is in some doubt; see the notes after the results.", "structure": {"cell": {"a": 11.688, "c": 7.057}, "sites": [["Pd", "8g", 0.1128, 0.6128, 0.25], ["Pd", "8h", 0.0448, 0.1303, 0], ["Pd", "8h", 0.2314, 0.3578, 0], ["Se", "8g", 0.4036, 0.9036, 0.25], ["Se", "16i", 0.1103, 0.823, 0.2245]], "relaxed_in": "r²SCAN", "starting_structure": "a measured one from the Crystallography Open Database"}, "values": {"refractive_index_at_long_wavelengths": 4.3, "electronic_permittivity": 18.5, "refractive_index_at_589_nm": 4.8, "refractive_index_at_589_nm_by_polarisation": {"across c": 4.9, "along c": 4.61}, "birefringence_at_long_wavelengths": 0.15, "birefringence_at_589_nm": 0.29, "abbe_number": null, "onset_of_direct_absorption_at_1_per_μm_eV": 1.02, "onset_above_band_gap_eV": 0.1, "onset_of_direct_absorption_at_10_per_μm_eV": 1.28, "direct_absorption_at_589_nm_per_μm": 53, "efficiency_of_an_ideal_solar_cell_0.5_μm_thick_by_direct_absorption_percent": 27.3}, "ground_state": {"method": "r²SCAN", "program": "dft", "energy_above_hull_meV_per_atom": 0, "magnetic_order": "none"}, "notes_on_the_results": {"notes": ["Every transition is moved up by 0.49 eV, which makes the least direct gap 0.99 eV, as in HSE06. The band gap in HSE06 is 0.92 eV, and without phonons nothing is absorbed between the two.", "The transition across r²SCAN's least direct gap, at a point near k = (0.42, 0, 0.5), is weak: its Kane energy 2|p|²/m is 0.21 eV, as a mean over polarisations (0.31 across c and 0.00 along c). The first transition at that point whose mean Kane energy is 1 eV or more lies 0.74 eV higher.", "Some polarisation reaches 1 per μm at 1.00 eV, and at 1.14 eV all of them do, a spread of 0.13 eV. By axis, it is first reached at 1.00 eV across c and 1.14 eV along c.", "Up to 8 eV, the mean ε₂, smoothed by 0.1 eV, has a peak of 25 at 2.2 eV.", "Light of 589 nm lies above the direct gap, so the index there is the real part of a complex one, which we haven't tested and which can change fast with the wavelength. The mean index doesn't rise from 656 nm to 486, where it is 4.96 and 3.73, so it has no Abbe number.", "Sunlight (AM1.5G) offers 52.1 mA/cm² above the band gap of 0.92 eV, of which a film 500 nm thick on a mirror, with no reflection at its front, absorbs 47.2 by direct transitions. With only the radiative loss of a perfect absorber with that gap, a film's efficiency would be 27.3%.", "The remaining notes are on the crystal's structure and ground state.", "In r²SCAN, a gap as narrow as this crystal's is often half the real one, or less."]}, "run_times": {"this_property": ["HSE06 single point with band energies (48 atoms, 4 k-points, bands at 9 k-points): 79 s on 32 vCPUs (AMD EPYC).", "HSE06 single point (48 atoms, 4 k-points): 2.7 min on 32 vCPUs (AMD EPYC).", "r²SCAN single point with independent-particle optics, 2 runs (48 atoms, 45 k-points): 88 s (1 k-point for the optics, 177 empty bands) and 24 min (304 empty bands, k·p interpolation between the k-points) on 16 vCPUs (AMD EPYC).", "Together these used 8.9 vCPU-hours."]}}